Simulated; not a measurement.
{"formula": "BaCaRhIn2", "space_group": "P4/mmm", "property": "relaxed structure and formation energy", "method": {"name": "r²SCAN", "program": "dft", "known_error": "On alloys and other crystals with few anions or none in our tests, it missed measured formation enthalpies by 0.05 eV per atom and volumes by 1.5% on average. Its competing phases and elements may have used any of our builds. Put on one zero, their energies agreed within 0.13 meV per atom in nine of ten, but about one magnetic run in fifty ended in another state."}, "notes": ["A learned potential took the relaxation's first steps, and DFT finished it. No distortion of lower symmetry was looked for, except any that an order of spins or orbitals brings, so the crystal may be unstable against one.", "The hull is built from a list of measured and predicted phases of these elements, in the same method. Most of those were relaxed by a learned potential and then loosely by DFT, which in a few left the potential's cell as it was.", "In our tests the cohesive energies of 22 transition metals missed by 0.4 eV per atom on average, and a compound carries its elements' errors in proportion.", "The states at the Fermi level are averaged over about 0.1 eV.", "The formation energy is relative to bcc Ba, fcc Ca, fcc Rh and tetragonal In.", "Our list of phases has no other structure of this formula, so none was compared."], "structure": {"cell": {"a": 5.272, "c": 5.292}, "sites": [["Ba", "1a", 0, 0, 0], ["Ca", "1c", 0.5, 0.5, 0], ["Rh", "1d", 0.5, 0.5, 0.5], ["In", "2e", 0, 0.5, 0.5]], "relaxed_in": "r²SCAN", "before_relaxation": {"source": "a calculated one from the Alexandria database", "space_group": "P4/mmm", "cell": {"a": 5.311, "c": 5.332}, "sites": [["Ba", "1a", 0, 0, 0], ["Ca", "1c", 0.5, 0.5, 0], ["Rh", "1d", 0.5, 0.5, 0.5], ["In", "2e", 0, 0.5, 0.5]]}}, "values": {"formation_energy_eV_per_atom": -0.523, "energy_above_hull_meV_per_atom": 77, "cohesive_energy_eV_per_atom": 3.39, "band_gap_eV": 0.0, "states_at_fermi_level_per_eV_per_atom": 0.65, "unenhanced_sommerfeld_coefficient_mJ_per_K2_per_mol_of_atoms": 1.53, "density_g_per_cm3": 5.76, "volume_Å3_per_atom": 29.41, "magnetic_order": "none", "list_of_orders": [{"order": "parallel spins", "energy_meV_per_magnetic_atom": 0}, {"order": "no moments", "energy_meV_per_magnetic_atom": 4.3}], "dimensions_of_bonding": 3, "is_polar": false, "nearest_neighbours_Å": {"Rh–In": 2.64, "Ca–Rh": 2.65, "Ba–Ca": 3.73}, "neighbours": {"Ba": "4 Ca at 3.73 Å and 8 In at 3.73 Å [cuboctahedron]", "Ca": "2 Rh at 2.65 Å (180° apart), 4 Ba at 3.73 Å and 8 In at 3.73 Å", "Rh": "4 In at 2.64 Å and 2 Ca at 2.65 Å", "In": "2 Rh at 2.64 Å (180° apart), 4 In at 3.73 Å, 4 Ba at 3.73 Å and 4 Ca at 3.73 Å"}, "lowest_mixture_of_other_formulas": [{"formula": "CaRhIn", "space_group": "Pnma", "share_of_atoms": 0.6, "formation_energy_eV_per_atom": -0.614, "structure_is_from": "the Materials Project"}, {"formula": "BaIn", "space_group": "Cmcm", "share_of_atoms": 0.4, "formation_energy_eV_per_atom": -0.579, "structure_is_from": "the Materials Project"}], "energy_above_that_mixture_meV_per_atom": 77}, "notes_on_the_results": {"notes": ["This is the lowest state found from six collinear starts. The list's distances and energies, per Rh, are from rougher runs with fewer k-points, on the structure relaxed from parallel spins. With the full k-points, and relaxed only where that promised a gain, this state lies 0.3 meV per Rh below parallel spins. Relaxing this order promised next to no gain, so its structure is the one to which the parallel start relaxed."]}, "run_times": {"relaxation_and_ground_state": ["The learned potential PET-MAD, first guess at the structure, which DFT may not use (5 atoms): 13 s on 4 vCPUs (Intel Xeon).", "r²SCAN single point, 12 runs: from 6 s (5 atoms, 250 k-points, light settings) to 25 s (5 atoms, 588 k-points, spin-polarised) on 4 vCPUs (AMD EPYC), summing to 2.5 min.", "r²SCAN relaxation (5 atoms, 250 k-points, spin-polarised, 3 steps): 17 s on 4 vCPUs (AMD EPYC).", "r²SCAN single point with band energies (5 atoms, 288 k-points, bands at 157 k-points): 13 s on 4 vCPUs (AMD EPYC).", "Together these used 13 vCPU-minutes."]}}